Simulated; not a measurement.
{"formula": "BaZrO3", "space_group": "Pm-3m", "property": "point defect", "of": {"defect": "Dy on Ba's site"}, "method": {"name": "HSE06 supercell at one k-point, with the atoms held where r²SCAN left them after a search in PBEsol, and corrected for its size, with the 4f electrons of Dy held in the core, as many as Dy³⁺ has", "program": "VASP 6.6.1, with our DFT code for the band gap and the permittivities, and pydefect 0.10.1 for the correction", "known_error": "This sort of defect wasn't checked systematically, but donors' levels deeper than 0.1 eV were 0.3 eV from measured ones on average, and anion vacancies' 0.5 eV; any level at which the 4f shell of Dy gains or loses an electron is missing, and so is any charge that needs one."}, "notes": ["Charges from +1 to −1 were calculated, in a supercell of 60 atoms whose images lie 10.3 Å apart. There, at one mean-value k-point, away from Γ, VASP relaxed seven defect structures with PBEsol, and then, with r²SCAN, the best at each charge that the defect held. A relaxation stops, often at its first step in the second functional, once it is predicted to gain under 4 meV more in the first or 8 meV in the second, and that gain is counted. One that runs out of steps may have up to 50 meV left. The size correction (after Kumagai and Oba) uses a static permittivity of 54.", "The 4f electrons of Dy are held in the core, so any band edge, level or trapping that they would bring is left out.", "A DX centre isn't ruled out, since the search has missed that deep state of charge −1 in other such donors. Places off the site weren't searched at a charge of +1, and so small an ion may lie lower at one. Only the nearest neighbours are listed, so longer bonds may be left out.", "The remaining notes are on the crystal's structure and ground state.", "The gap in r²SCAN is typically 20 to 30% too narrow, by our tests."], "caution": "Some of these results are doubtful; see the notes after them.", "values": {"host_band_gap_eV": 4.69, "stable_charges": [1, 0], "further_charges_may_be_stable": true, "transition_levels": [{"charges": "+1/0", "above_valence_band_eV": 4.69, "below_conduction_band_eV": 0.0, "kind": "shallow donor"}]}, "structure": {"cell": {"a": 4.205}, "sites": [["Ba", "1a", 0, 0, 0], ["Zr", "1b", 0.5, 0.5, 0.5], ["O", "3c", 0, 0.5, 0.5]], "relaxed_in": "r²SCAN", "starting_structure": "a measured one from the Crystallography Open Database"}, "ground_state": {"method": "r²SCAN", "program": "our DFT code", "energy_above_hull_meV_per_atom": 0, "magnetic_order": "none"}, "notes_on_the_results": {"notes": ["VASP then ran HSE06 on two of the defect's structures and on the perfect cell, with the atoms held. Those are the states that were stable in r²SCAN or might become so, and the hybrid hasn't tested any other charge. The valence-band top is the perfect cell's highest level, moved by r²SCAN's step from its k-point to the true top, and the gap of 4.7 eV is HSE06's by our DFT code.", "As the Fermi level rises through the gap, the defect's charge goes from +1 to 0. (+1/0) is shallow: no deeper state of its electron was found, and a hydrogen-like model with a calculated band mass of 0.69 free-electron masses binds it by under 0.01 eV. No negative state was found to be stable in the gap.", "Counting from the valence-band top, the study from r²SCAN's energies, in the same gap, has (+1/0) shallow, under 0.01 eV from the conduction-band bottom by a hydrogen-like model.", "At a charge of +1, it has 6 O at 2.29 to 2.53 Å, where Ba had 12 O at 2.97 Å, and lies 0.7 Å off the site.", "In HSE06 some of the charge is in a band at a charge of 0, so that state is left out.", "These further numbers aren't settled. A state at a charge of 0 isn't counted, since some of the charge is in a band. If it is counted, then by HSE06's own states, at +1 and 0, (+1/0) lies 0.28 eV inside the conduction band. The energy of so spread an electron depends on the cell. At its one k-point, the perfect crystal's lowest empty level lies 0.48 eV above the conduction-band bottom, and the electron gains up to 0.15 eV by exchange with itself.", "A shallow level's depth isn't the hybrid's own, since the model takes its mass and permittivity from the study in r²SCAN. HSE06 often makes so wide a gap too narrow, by a few tenths of an eV or, in the widest, by over 2 eV, so levels may lie further from one edge or both than is given, and one just inside the true gap may be missed."]}, "run_times": {"this_property": ["Our DFT code, r²SCAN single point (5 atoms, 128 k-points): 2 s on 4 vCPUs (AMD EPYC).", "Our DFT code, HSE06 single point with band energies (5 atoms, 5×5×5 k-mesh, bands at 1 k-point): 8 s on 16 vCPUs (AMD EPYC).", "Our DFT code, r²SCAN single point with band energies (5 atoms, 256 k-points, bands at 4 k-points): 4 s on 4 vCPUs (AMD EPYC).", "Our DFT code, r²SCAN DFPT Γ-point phonons, permittivity and Born charges with their ground state (5 atoms, 128 k-points, 128-point k-mesh for the density and further k-points of its own for the field's response): 17 s on 4 vCPUs (AMD EPYC).", "pydefect, finite-size charge corrections, 11 runs: 2 to 3 s each on 4 vCPUs, summing to 23 s.", "Its runs, timed or not, include those on the perfect crystal, and the semilocal search for the defect's structures."]}}